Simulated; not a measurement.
{"formula": "Cr8Rh", "space_group": "I4/mmm", "property": "magnetocrystalline anisotropy and orbital moments", "method": {"name": "r²SCAN with spin–orbit coupling, in the projected form, by second variation, summed by tetrahedra, without the spins' canting", "program": "dft", "known_error": "On 20 ferromagnetic metals in our tests, given their measured structures and orders, it had the measured easy direction for 16 and the anisotropy constant within a factor of two for 10, but another order can reverse its sign. r²SCAN has no unique form for spins that can tilt. On 60 random magnets with small cells, in the DFT code but with smearing, older PAW data and coarser k-meshes, the spin–orbit part in its multicollinear form, which we trust less, differed from the projected form's by a median of 21%, and had the other sign for 6."}, "notes": ["The anisotropy is for 0 K, and includes the dipolar energy. We haven't tested the orbital moments against measurements.", "The remaining notes are on the crystal's structure and ground state.", "r²SCAN puts the magnetic metals Cr, Fe and Co too low in energy beside many of their compounds, so one that has been made can seem unstable, most of all where that element is among its competing phases.", "r²SCAN can give a metal moments that are too large, or that the real one lacks, and can choose the wrong order.", "r²SCAN's large moments on Cr made several metals' volumes over 5% too large in our tests."], "values": {"anisotropy_constant_MJ_per_m3": -1.39, "anisotropy_energy_meV_per_magnetic_atom": -0.13, "easy_plane_at_right_angles_to": "c", "direction_is_clear_of_the_k_point_error": true, "orbital_moments_μB": {"spins along c": {"Cr1": -0.001, "Cr2": -0.008, "Rh": -0.011}, "spins along a": {"Cr1": -0.003, "Cr2": -0.011, "Rh": -0.037}}}, "structure": {"cell": {"a": 8.921, "c": 2.986}, "sites": [["Cr", "8h", 0.3302, 0.3302, 0], ["Cr", "8i", 0.3324, 0, 0], ["Rh", "2a", 0, 0, 0]], "relaxed_in": "r²SCAN", "starting_structure": "a calculated one from the Alexandria database"}, "ground_state": {"method": "r²SCAN", "program": "dft", "energy_above_hull_meV_per_atom": 54, "magnetic_order": "antiferromagnetic"}, "notes_on_the_results": {"notes": ["In the calculated order, spins are opposed in all of the Cr1–Cr1 pairs at 2.51 Å and in all of the Cr1–Cr2 pairs at 2.57 Å. An element's sites are numbered as they come in the structure. The real crystal's pattern can be another.", "Spin–orbit coupling is added to the collinear state by second variation. In r²SCAN the spin moments within atomic spheres are Cr1 ±2.54, Cr2 ±2.61, Rh ±0.33 μB. The magnetic atoms are taken to be those of Cr1 and Cr2.", "The spins lie in the plane at right angles to c. Along c they cost 0.129 meV per magnetic atom more, so K = −1.39 MJ/m³, to within about 0.15 from the k-points and how they are summed.", "In meV per magnetic atom, the energy along a less that along c is made of −0.108 from spin–orbit coupling in second variation with smearing, −0.027 from removing the smearing and +0.006 from the dipolar fields between the atoms (without a sample's shape). Half the change in each element's spin–orbit energy is Cr −0.015, Rh −0.087. That splits what two elements cause together equally between them, and would add up to the first part if second order were exact.", "Orbital moments are means over a site's atoms, projected on orthogonalised (Löwdin) atomic orbitals, in second variation, and positive where parallel to the atom's spin.", "The dipolar part is summed over the spin density of the run without spin–orbit coupling. It leaves out each atom's field on itself, taking an atom to be all the points that lie nearest to it.", "In its projected form, r²SCAN sees the spin density only along the direction that is being tested, so a tilt of the spins away from that direction has no exchange field. Symmetry lets the spins cant when they lie along some of these directions. The projected form leaves out the energy of that canting, which can exceed the whole anisotropy, and reverse its sign.", "The finest k-mesh has 4,374 points. The directions' energies are summed on it by tetrahedra, which have no smearing but converge more slowly with the k-mesh. The density, the spin and orbital moments and the elements' shares have a Gaussian smearing of 0.1 eV. The PAW data and the cutoff, of 528 eV, are the defaults of the DFT code."]}, "run_times": {"this_property": ["r²SCAN single point (18 atoms, 162 k-points, spin-polarised): 28 s on 8 vCPUs (Intel Xeon).", "NumPy and SciPy, dipolar sum over the spin density: 8 s on 8 vCPUs (Intel Xeon).", "r²SCAN single point with force-theorem magnetic anisotropy, continued from the converged state, 2 runs (18 atoms, 162 k-points, spin-polarised): 6.5 min (1,296-point k-mesh for the non-self-consistent bands) and 18 min (4,374-point k-mesh for the non-self-consistent bands) on 8 vCPUs (Intel Xeon).", "Together these used 3.3 vCPU-hours."]}}